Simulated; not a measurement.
{"formula": "UBrCl2", "space_group": "Cmcm", "property": "effective masses", "method": {"name": "r²SCAN+rVV10 without spin–orbit coupling or phonons, as the bare bands' conductivity masses, averaged over each edge's carriers at 300 K", "program": "The DFT code and BoltzTraP2 26.3.1", "known_error": "We have no test on magnets or on bands as narrow as its holes', whose masses depend strongly on the functional, and whose real carriers often hop as small polarons."}, "notes": ["A carrier's mass is the harmonic mean over directions.", "The distance to the next band is the least at one k-point, among the states within 0.1 eV of the edge.", "The masses are averaged over magnetic domains.", "The moments are held in their order, which a real crystal may have lost at 300 K. Another order, even of nearly the same energy, can halve or double a heavy mass.", "Values are capped at 50 mₑ. A heavier mass is only rough, and the interpolation's noise can make it far too light.", "The magnetic cell is 4 times as large as the crystal's primitive cell. That folds the bands, so the next band can be the same one, brought from another wavevector.", "In reality an actinide's 5f bands are much changed by spin–orbit coupling and by correlation, which are left out, so the figures for any edge that is made of them are only a rough guide.", "The remaining notes are on the crystal's structure and ground state.", "A partly filled 5f shell has several states in r²SCAN, and a calculation can end in one that is up to 0.1 eV per atom above the lowest, with another gap and another ranking of the magnetic orders.", "The ground state's moments on uranium are the spins alone, without the orbital moments that spin–orbit coupling brings. The real moments on uranium, and their order, may be quite different, or they may vanish.", "r²SCAN puts the filled 5f levels of uranium too high and the empty ones too low, so the real gap may be much wider than r²SCAN's, as it was by 1.5 to 2 eV in our tests of three dioxides.", "With spin–orbit coupling a gap in r²SCAN+rVV10 is usually too narrow, so it needn't be nearer the real one than the gap without.", "r²SCAN+rVV10 can choose the wrong magnetic order, or give one to a crystal that really has none."], "caution": "Some of these results are doubtful; see the notes after them.", "values": {"electron_mass_mₑ": 1.2, "electron_masses_by_direction_mₑ": {"along b": 1.0, "along a": 1.1, "along c": 1.4}, "electron_density_of_states_mass_mₑ": 1.0, "effective_density_of_conduction_states_at_300_K_per_cm3": 2.7e+19, "distance_to_the_next_conduction_band_of_its_spin_eV": 0.07, "hole_mass_mₑ": 44, "hole_masses_by_direction_mₑ": {"along c": 33, "along b": 35, "along a": "over 50"}, "hole_density_of_states_mass_mₑ": 19, "effective_density_of_valence_states_at_300_K_per_cm3": 2.1e+21, "distance_to_the_next_valence_band_of_its_spin_eV": 0.0}, "structure": {"cell": {"a": 4.255, "b": 11.141, "c": 8.639}, "sites": [["U", "4c", 0, 0.2545, 0.25], ["Br", "4c", 0, 0.5623, 0.25], ["Cl", "8f", 0, 0.1478, 0.5613]], "relaxed_in": "r²SCAN+rVV10", "starting_structure": "a calculated one from the Alexandria database"}, "ground_state": {"method": "r²SCAN+rVV10", "program": "dft", "energy_above_hull_meV_per_atom": 9, "magnetic_order": "antiferromagnetic"}, "notes_on_the_results": {"notes": ["Holes: 33.4 mₑ along c, 35.2 along b and 97 along a, with a harmonic mean of 43.7. Their density-of-states mass, with all bands and valleys, is 19.3 mₑ. At the edge's own wavevector, the next band of its spin lies 0.02 eV lower. Among the states within 0.1 eV of the edge, that vertical distance falls to zero.", "The gap of these bands, 1.22 eV, is well under HSE06's, 2.41, so their edges may be other states than the real ones, or have other shapes.", "The remaining notes are on the crystal's structure and ground state.", "The crystal's relaxation moved far from the starting structure.", "The crystal's strongest bonds, judged by their lengths, formed layers before its relaxation, and now form a three-dimensional network.", "In its magnetic order, a distortion shifts atoms by up to 0.03 Å, which is averaged out in the structure that is given.", "The ground state's band edges weren't searched for again with spin–orbit coupling, so its gap with that may be too wide."]}, "run_times": {"this_property": ["r²SCAN+rVV10 single point with band energies, 5 runs (32 atoms, 96 k-points, spin-polarised): from 1.7 min (bands at 43 k-points) to 7.2 min (bands at 320 k-points) on 16 vCPUs (AMD EPYC), summing to 21 min.", "BoltzTraP2, band interpolation and Boltzmann transport (32 atoms, 46 bands, 312 irreducible k-points): 14 s on 4 vCPUs (AMD EPYC).", "Together these used 5.7 vCPU-hours."]}}